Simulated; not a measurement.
{"formula": "K2C2", "space_group": "I4_1/acd", "property": "effective masses", "method": {"name": "r²SCAN without spin–orbit coupling or phonons, as the bare bands' conductivity masses, averaged over each edge's carriers at 300 K", "program": "The DFT code and BoltzTraP2 26.3.1", "known_error": "We have no test on bands as narrow as its holes', whose masses depend strongly on the functional, and whose real carriers often hop as small polarons, while in our tests the electrons' masses of 12 semiconductors were 8% off HSE06's."}, "notes": ["A carrier's mass is the harmonic mean over directions.", "The distance to the next band is the least at one k-point, among the states within 0.1 eV of the edge.", "Coordinates of k are in the reciprocal axes of the conventional cell.", "The remaining notes are on the crystal's structure and ground state.", "The gap in r²SCAN is typically 20 to 30% too narrow, by our tests."], "values": {"electron_mass_mₑ": 1.3, "electron_masses_by_direction_mₑ": {"in the ab plane": 0.95, "along c": 3.3}, "electron_density_of_states_mass_mₑ": 2.2, "effective_density_of_conduction_states_at_300_K_per_cm3": 8.2e+19, "conduction_bottom_at": "zone-boundary point k = (0, 0, 1)", "distance_to_the_next_conduction_band_eV": 0.0, "hole_mass_mₑ": 8.3, "hole_masses_by_direction_mₑ": {"in the ab plane": 9.2, "along c": 7.0}, "hole_density_of_states_mass_mₑ": 18, "effective_density_of_valence_states_at_300_K_per_cm3": 1.9e+21, "valence_top_at": "Γ", "distance_to_the_next_valence_band_eV": 0.0}, "structure": {"origin_choice": 2, "cell": {"a": 7.609, "c": 14.548}, "sites": [["K", "16e", 0.1914, 0, 0.25], ["C", "16f", 0.0584, 0.3084, 0.125]], "relaxed_in": "r²SCAN", "starting_structure": "a calculated one from the Materials Project"}, "ground_state": {"method": "r²SCAN", "program": "dft", "energy_above_hull_meV_per_atom": 164, "magnetic_order": "none"}, "notes_on_the_results": {"notes": ["Two bands meet at the conduction bottom, to within 5 meV.", "The interpolation failed our checks on a uniform k-mesh of 147 points, so these masses are from one of 392, with any finer points near the band edges."]}, "run_times": {"this_property": ["r²SCAN single point with band energies, 4 runs (16 atoms, 3×3×3 k-mesh): from 7 s (bands at 1 k-point) to 15 s (bands at 22 k-points) on 4 vCPUs (AMD EPYC), summing to 44 s.", "r²SCAN single point with band energies, 10 runs (16 atoms, 3×3×3 k-mesh): from 8 s (bands at 46 k-points) to 32 s (bands at 748 k-points) on 16 vCPUs (AMD EPYC), summing to 2.5 min.", "BoltzTraP2, band interpolation and Boltzmann transport, 2 runs (16 atoms, 6 bands): 7 s (394 irreducible k-points) and 51 s (1,079 irreducible k-points) on 4 vCPUs (AMD EPYC).", "Together these used 47 vCPU-minutes."]}}